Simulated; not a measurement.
{"formula": "FrMnP", "space_group": "P4/nmm", "property": "refractive index and optical absorption", "method": {"name": "r²SCAN+rVV10 by independent particles, moved to HSE06's gap, without excitons, local fields, phonons or spin–orbit coupling", "program": "dft", "known_error": "We have no test on magnets, and in our tests on 54 other crystals with direct gaps over 1.2 eV, it missed the refractive index measured below the gap by 3% on average."}, "notes": ["In a magnet one shift for all transitions is crude, and those within an ion's own shell, which colour many such crystals, are missing. Local fields would lower the index and the absorption most for light polarised perpendicular to its layers. In our tests on four layered semiconductors, that index less the one within the layers was 0.2 to 0.6 too high, so a large birefringence may be half the real one, and a small one many times too small or of the wrong sign.", "The onsets share the error of HSE06's gap. In our tests on 44 magnetic insulators of 3d metals, HSE06 missed the measured gap, mostly an edge of absorption, by 0.7 eV on average, and was usually too wide.", "The remaining notes are on the crystal's structure and ground state.", "Nearly all the compounds of Fr from which the hull is built are copies of like elements' compounds, so a missing competing phase is likelier than usual.", "Without a U, the gap in r²SCAN+rVV10 of a compound with moments on an open d shell can be several times too narrow.", "r²SCAN+rVV10 can choose the wrong magnetic order, or give one to a crystal that really has none."], "caution": "The crystal's structure or ground state is in some doubt; see the notes after the results.", "structure": {"origin_choice": 2, "cell": {"a": 4.217, "c": 9.441}, "sites": [["Fr", "2c", 0.25, 0.25, 0.3386], ["Mn", "2a", 0.75, 0.25, 0], ["P", "2c", 0.25, 0.25, 0.8616]], "relaxed_in": "r²SCAN+rVV10", "starting_structure": "a guess, made by putting other elements into another crystal's structure, with its cell estimated from like compounds, by learned potentials and a fit to DFT's volumes"}, "values": {"refractive_index_at_long_wavelengths": 2.96, "electronic_permittivity": 8.74, "refractive_index_at_589_nm": 3.54, "birefringence_at_long_wavelengths": 0.25, "birefringence_at_589_nm": 0.001, "abbe_number": null, "onset_of_direct_absorption_at_1_per_μm_eV": 1.27, "onset_above_band_gap_eV": 0.03, "onset_of_direct_absorption_at_10_per_μm_eV": 1.93, "direct_absorption_at_589_nm_per_μm": 26, "efficiency_of_an_ideal_solar_cell_0.5_μm_thick_by_direct_absorption_percent": 31.8}, "ground_state": {"method": "r²SCAN+rVV10", "program": "dft", "energy_above_hull_meV_per_atom": 0, "magnetic_order": "antiferromagnetic"}, "notes_on_the_results": {"notes": ["Every transition is moved up by 0.41 eV, which makes the least direct gap 1.24 eV, as in HSE06. That is also its band gap.", "The transition across r²SCAN+rVV10's least direct gap is allowed: its Kane energy 2|p|²/m is 2.05 eV, as a mean over polarisations (3.1 across c and 0.00 along c). That is summed over the 4 transitions within about 0.03 eV of the lowest. Another strong transition lies only 0.15 eV higher, and isn't counted.", "Some polarisation reaches 1 per μm at 1.26 eV, and at 1.69 eV all of them do, a spread of 0.43 eV. By axis, it is first reached at 1.26 eV across c and 1.69 eV along c.", "Up to 8 eV, the mean ε₂, smoothed by 0.1 eV, has peaks of 7.9 at 2.2 eV and 9.6 at 2.9 eV.", "Light of 589 nm lies above the direct gap, so the index there is the real part of a complex one, which we haven't tested and which can change fast with the wavelength. The mean index doesn't rise from 656 nm to 486, where it is 3.75 and 3.25, so it has no Abbe number.", "Sunlight (AM1.5G) offers 38.0 mA/cm² above the band gap of 1.24 eV, of which a film 500 nm thick on a mirror, with no reflection at its front, absorbs 36.6. With only the radiative loss of a perfect absorber with that gap, a film's efficiency would be 31.8%.", "The remaining notes are on the crystal's structure and ground state.", "The crystal's relaxation moved far from the starting structure."]}, "run_times": {"this_property": ["HSE06 single point with band energies (12 atoms, 36 k-points, bands at 6 k-points, spin-polarised): 24 s on 32 vCPUs (Intel Xeon).", "HSE06 single point (12 atoms, 36 k-points, spin-polarised): 22 s on 16 vCPUs (Intel Xeon).", "r²SCAN+rVV10 single point with independent-particle optics, 2 runs (12 atoms, 128 k-points, spin-polarised): 19 s (1 k-point for the optics, 39 empty bands) and 8.7 min (80 empty bands, k·p interpolation between the k-points) on 16 vCPUs (Intel Xeon).", "Together these used 2.7 vCPU-hours."]}}